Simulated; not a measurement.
{"material": "amorphous Ti₀.₆Nb₀.₄O₂.₂ on GaN", "family": "amorphous insulators on GaN and silicon carbide", "design": {"channel": "GaN", "host": "Ti", "guest": "Nb", "share": 0.4, "nitrogen": 0}, "what": "one periodic stack of amorphous Ti₀.₆Nb₀.₄O₂.₂ and GaN(0001), with two interfaces", "formula": "Ga120Nb14Ti21H18N120O86", "method": "Quenched from the melt with the learned potential PET-MAD, and partly relaxed in r²SCAN with the channel's inner planes held. The barriers use this stack's line-up, HSE06 edges for the channel, and dielectric-dependent PBE0 edges for the vibrating glass. The channel is two mirrored halves, whose backs are capped with hydrogen and face each other across a gap.", "check_against_measurements": {"summary": "Barriers for holes were compared with 18 photoemission values from three groups, mostly of simple oxides on GaN. A change of insulator within one group's values was 0.63 eV off, against 1.03 eV for predicting no change, but among the metal oxides alone it was hardly better than predicting no change. Barriers for electrons failed the same check (1.6 eV off, no better than no change), and oxynitrides, the interface's own dipole and the other properties are unchecked.", "properties": {"barrier for holes": {"bar": "missed, with an error in a change of 0.63 eV, where 0.5 was allowed and predicting no change gives 1.03", "least_change_taken_as_resolved": "0.65 eV"}}, "failed": {"barrier for electrons": "an error in a change of 1.63 eV, against a bar of 0.50 and 1.60 for predicting no change"}}, "known_limit": "Against 12 measured cases on GaN and SiC, ten of this method's conduction edges were within about 0.8 eV, as often high as low. MgO's was about 3 eV too low, and that of an oxide of Al and Ti 1.5 eV too high. So a change in the barrier for electrons between insulators was no better than predicting none.", "caveats": ["By our own rule, a cell is partly crystallised if its cations' strongest Bragg peak is over half a perfect crystal's. Glassy ones have 0.15 to 0.4 of it, and some lie between.", "The hybrid's gaps of these glasses can miss those of real films by about 2 eV either way. Silica's is 9.9 eV against a measured 8.9 (Afanas'ev and Stesmans, 2000), and MgO's barriers on GaN are 2.3 eV for holes and 0.1 for electrons, against a measured 1.2 and 2.8 (Supardan and colleagues, 2019)."], "against_photoemission": "This very pair wasn't compared. In the check's TiO₂ on GaN, the insulator's conduction edge over the channel's valence edge is 0.53 eV above one group's measured value, and the barrier for holes is 0.34 eV above one group's measured value. This design may miss by another amount.", "quench_ps": 13.8, "partly_crystallised": false, "strongest_bragg_peak_of_the_cations": 0.276, "barriers_ev": {"electrons": 0.616, "holes": 1.235}, "r2scan_gap_at_one_k_point_ev": 2.396, "largest_force_left_ev_angstrom": 0.035, "structure_from_learned_potential": {"lattice_angstrom": [[9.567, 5.524, 0.0], [-9.567, 5.524, 0.0], [0.0, 0.0, 48.041]], "sites_fractional": [["Ga", 0.9982, 0.4992, 0.5827], ["Ga", 0.1676, 0.8312, 0.5833], ["Ga", 0.0016, 0.0009, 0.5828], ["Ga", 0.1655, 0.3322, 0.5827], ["Ga", 0.3318, 0.6669, 0.5831], ["Ga", 0.3372, 0.171, 0.585], ["Ga", 0.5009, 0.5008, 0.5824], ["Ga", 0.6709, 0.8359, 0.5875], ["Ga", 0.5009, 0.0026, 0.5843], ["Ga", 0.667, 0.3374, 0.5836], ["Ga", 0.8349, 0.6669, 0.5848], ["Ga", 0.8337, 0.1669, 0.5827], ["N", 0.1659, 0.6647, 0.5695], ["N", 0.3334, 0.0019, 0.5713], ["N", 0.1707, 0.1685, 0.5704], ["N", 0.3325, 0.5, 0.5703], ["N", 0.503, 0.8346, 0.5723], ["N", 0.5007, 0.3348, 0.5696], ["N", 0.6689, 0.6703, 0.5719], ["N", 0.8316, 0.9975, 0.5704], ["N", 0.6674, 0.1695, 0.571], ["N", 0.8332, 0.5014, 0.5697], ["N", 0.0015, 0.8335, 0.5711], ["N", 0.0011, 0.334, 0.5699], ["Ga", 0.1665, 0.6662, 0.5295], ["Ga", 0.3334, 0.0007, 0.5304], ["Ga", 0.1678, 0.167, 0.5299], ["Ga", 0.3331, 0.4998, 0.5297], ["Ga", 0.5014, 0.8337, 0.5308], ["Ga", 0.5, 0.3332, 0.5297], ["Ga", 0.6676, 0.668, 0.5307], ["Ga", 0.8324, 0.9988, 0.5301], ["Ga", 0.6667, 0.1674, 0.5301], ["Ga", 0.8331, 0.5003, 0.5298], ["Ga", 0.0, 0.8329, 0.5302], ["Ga", 0.0002, 0.3336, 0.5295], ["N", 0.0, 0.5, 0.5167], ["N", 0.1667, 0.8333, 0.5167], ["N", 0.0, 0.0, 0.5167], ["N", 0.1667, 0.3333, 0.5167], ["N", 0.3333, 0.6667, 0.5167], ["N", 0.3333, 0.1667, 0.5167], ["N", 0.5, 0.5, 0.5167], ["N", 0.6667, 0.8333, 0.5167], ["N", 0.5, 0.0, 0.5167], ["N", 0.6667, 0.3333, 0.5167], ["N", 0.8333, 0.6667, 0.5167], ["N", 0.8333, 0.1667, 0.5167], ["Ga", 0.0, 0.5, 0.4759], ["Ga", 0.1667, 0.8333, 0.4759], ["Ga", 0.0, 0.0, 0.4759], ["Ga", 0.1667, 0.3333, 0.4759], ["Ga", 0.3333, 0.6667, 0.4759], ["Ga", 0.3333, 0.1667, 0.4759], ["Ga", 0.5, 0.5, 0.4759], ["Ga", 0.6667, 0.8333, 0.4759], ["Ga", 0.5, 0.0, 0.4759], ["Ga", 0.6667, 0.3333, 0.4759], ["Ga", 0.8333, 0.6667, 0.4759], ["Ga", 0.8333, 0.1667, 0.4759], ["N", 0.1667, 0.6667, 0.4626], ["N", 0.3333, 1.0, 0.4626], ["N", 0.1667, 0.1667, 0.4626], ["N", 0.3333, 0.5, 0.4626], ["N", 0.5, 0.8333, 0.4626], ["N", 0.5, 0.3333, 0.4626], ["N", 0.6667, 0.6667, 0.4626], ["N", 0.8333, 1.0, 0.4626], ["N", 0.6667, 0.1667, 0.4626], ["N", 0.8333, 0.5, 0.4626], ["N", 0.0, 0.8333, 0.4626], ["N", 1.0, 0.3333, 0.4626], ["Ga", 0.1667, 0.6667, 0.4219], ["Ga", 0.3333, 1.0, 0.4219], ["Ga", 0.1667, 0.1667, 0.4219], ["Ga", 0.3333, 0.5, 0.4219], ["Ga", 0.5, 0.8333, 0.4219], ["Ga", 0.5, 0.3333, 0.4219], ["Ga", 0.6667, 0.6667, 0.4219], ["Ga", 0.8333, 1.0, 0.4219], ["Ga", 0.6667, 0.1667, 0.4219], ["Ga", 0.8333, 0.5, 0.4219], ["Ga", 0.0, 0.8333, 0.4219], ["Ga", 1.0, 0.3333, 0.4219], ["N", 0.0, 0.5, 0.4085], ["N", 0.1667, 0.8333, 0.4085], ["N", 0.0, 0.0, 0.4085], ["N", 0.1667, 0.3333, 0.4085], ["N", 0.3333, 0.6667, 0.4085], ["N", 0.3333, 0.1667, 0.4085], ["N", 0.5, 0.5, 0.4085], ["N", 0.6667, 0.8333, 0.4085], ["N", 0.5, 0.0, 0.4085], ["N", 0.6667, 0.3333, 0.4085], ["N", 0.8333, 0.6667, 0.4085], ["N", 0.8333, 0.1667, 0.4085], ["Ga", 0.0, 0.5, 0.3678], ["Ga", 0.1667, 0.8333, 0.3678], ["Ga", 0.0, 0.0, 0.3678], ["Ga", 0.1667, 0.3333, 0.3678], ["Ga", 0.3333, 0.6667, 0.3678], ["Ga", 0.3333, 0.1667, 0.3678], ["Ga", 0.5, 0.5, 0.3678], ["Ga", 0.6667, 0.8333, 0.3678], ["Ga", 0.5, 0.0, 0.3678], ["Ga", 0.6667, 0.3333, 0.3678], ["Ga", 0.8333, 0.6667, 0.3678], ["Ga", 0.8333, 0.1667, 0.3678], ["N", 0.1667, 0.6667, 0.3545], ["N", 0.3333, 1.0, 0.3545], ["N", 0.1667, 0.1667, 0.3545], ["N", 0.3333, 0.5, 0.3545], ["N", 0.5, 0.8333, 0.3545], ["N", 0.5, 0.3333, 0.3545], ["N", 0.6667, 0.6667, 0.3545], ["N", 0.8333, 1.0, 0.3545], ["N", 0.6667, 0.1667, 0.3545], ["N", 0.8333, 0.5, 0.3545], ["N", 0.0, 0.8333, 0.3545], ["N", 1.0, 0.3333, 0.3545], ["H", 0.3333, 1.0, 0.3332], ["H", 0.1667, 0.1667, 0.3332], ["H", 0.3333, 0.5, 0.3332], ["H", 0.5, 0.8333, 0.3332], ["H", 0.6667, 0.6667, 0.3332], ["H", 0.6667, 0.1667, 0.3332], ["H", 0.8333, 0.5, 0.3332], ["H", 0.0, 0.8333, 0.3332], ["H", 1.0, 0.3333, 0.3332], ["Ga", 0.0024, 0.5017, 0.999], ["Ga", 0.1627, 0.832, 0.9996], ["Ga", 0.0005, 0.9999, 0.0015], ["Ga", 0.1618, 0.3297, 0.9997], ["Ga", 0.3323, 0.6716, 0.9984], ["Ga", 0.3341, 0.1688, 0.0008], ["Ga", 0.5066, 0.504, 0.9988], ["Ga", 0.6617, 0.8331, 0.9995], ["Ga", 0.5022, 0.0009, 0.0004], ["Ga", 0.6623, 0.3297, 0.0016], ["Ga", 0.832, 0.6729, 0.9997], ["Ga", 0.8314, 0.1776, 0.0003], ["N", 0.1662, 0.668, 0.0134], ["N", 0.3322, 0.9994, 0.012], ["N", 0.1664, 0.1678, 0.0142], ["N", 0.3331, 0.501, 0.01], ["N", 0.4971, 0.8322, 0.014], ["N", 0.4964, 0.3362, 0.0146], ["N", 0.6671, 0.6705, 0.014], ["N", 0.8316, 0.0051, 0.011], ["N", 0.6624, 0.1654, 0.0153], ["N", 0.8326, 0.5026, 0.0113], ["N", 0.9989, 0.8333, 0.0145], ["N", 0.0032, 0.3379, 0.014], ["Ga", 0.1669, 0.6668, 0.0537], ["Ga", 0.3334, 0.9997, 0.0535], ["Ga", 0.167, 0.1673, 0.0543], ["Ga", 0.3337, 0.5005, 0.0527], ["Ga", 0.4994, 0.8328, 0.054], ["Ga", 0.4992, 0.334, 0.0544], ["Ga", 0.6667, 0.667, 0.054], ["Ga", 0.8326, 0.0005, 0.0532], ["Ga", 0.6659, 0.1661, 0.0548], ["Ga", 0.8337, 0.5008, 0.0532], ["Ga", 0.0001, 0.8329, 0.0544], ["Ga", 0.0008, 0.3343, 0.0541], ["N", 0.0, 0.5, 0.0674], ["N", 0.1667, 0.8333, 0.0674], ["N", 0.0, 0.0, 0.0674], ["N", 0.1667, 0.3333, 0.0674], ["N", 0.3333, 0.6667, 0.0674], ["N", 0.3333, 0.1667, 0.0674], ["N", 0.5, 0.5, 0.0674], ["N", 0.6667, 0.8333, 0.0674], ["N", 0.5, 0.0, 0.0674], ["N", 0.6667, 0.3333, 0.0674], ["N", 0.8333, 0.6667, 0.0674], ["N", 0.8333, 0.1667, 0.0674], ["Ga", 0.0, 0.5, 0.1081], ["Ga", 0.1667, 0.8333, 0.1081], ["Ga", 0.0, 0.0, 0.1081], ["Ga", 0.1667, 0.3333, 0.1081], ["Ga", 0.3333, 0.6667, 0.1081], ["Ga", 0.3333, 0.1667, 0.1081], ["Ga", 0.5, 0.5, 0.1081], ["Ga", 0.6667, 0.8333, 0.1081], ["Ga", 0.5, 0.0, 0.1081], ["Ga", 0.6667, 0.3333, 0.1081], ["Ga", 0.8333, 0.6667, 0.1081], ["Ga", 0.8333, 0.1667, 0.1081], ["N", 0.1667, 0.6667, 0.1214], ["N", 0.3333, 1.0, 0.1214], ["N", 0.1667, 0.1667, 0.1214], ["N", 0.3333, 0.5, 0.1214], ["N", 0.5, 0.8333, 0.1214], ["N", 0.5, 0.3333, 0.1214], ["N", 0.6667, 0.6667, 0.1214], ["N", 0.8333, 1.0, 0.1214], ["N", 0.6667, 0.1667, 0.1214], ["N", 0.8333, 0.5, 0.1214], ["N", 0.0, 0.8333, 0.1214], ["N", 1.0, 0.3333, 0.1214], ["Ga", 0.1667, 0.6667, 0.1622], ["Ga", 0.3333, 1.0, 0.1622], ["Ga", 0.1667, 0.1667, 0.1622], ["Ga", 0.3333, 0.5, 0.1622], ["Ga", 0.5, 0.8333, 0.1622], ["Ga", 0.5, 0.3333, 0.1622], ["Ga", 0.6667, 0.6667, 0.1622], ["Ga", 0.8333, 1.0, 0.1622], ["Ga", 0.6667, 0.1667, 0.1622], ["Ga", 0.8333, 0.5, 0.1622], ["Ga", 0.0, 0.8333, 0.1622], ["Ga", 1.0, 0.3333, 0.1622], ["N", 0.0, 0.5, 0.1755], ["N", 0.1667, 0.8333, 0.1755], ["N", 0.0, 0.0, 0.1755], ["N", 0.1667, 0.3333, 0.1755], ["N", 0.3333, 0.6667, 0.1755], ["N", 0.3333, 0.1667, 0.1755], ["N", 0.5, 0.5, 0.1755], ["N", 0.6667, 0.8333, 0.1755], ["N", 0.5, 0.0, 0.1755], ["N", 0.6667, 0.3333, 0.1755], ["N", 0.8333, 0.6667, 0.1755], ["N", 0.8333, 0.1667, 0.1755], ["Ga", 0.0, 0.5, 0.2162], ["Ga", 0.1667, 0.8333, 0.2162], ["Ga", 0.0, 0.0, 0.2162], ["Ga", 0.1667, 0.3333, 0.2162], ["Ga", 0.3333, 0.6667, 0.2162], ["Ga", 0.3333, 0.1667, 0.2162], ["Ga", 0.5, 0.5, 0.2162], ["Ga", 0.6667, 0.8333, 0.2162], ["Ga", 0.5, 0.0, 0.2162], ["Ga", 0.6667, 0.3333, 0.2162], ["Ga", 0.8333, 0.6667, 0.2162], ["Ga", 0.8333, 0.1667, 0.2162], ["N", 0.1667, 0.6667, 0.2296], ["N", 0.3333, 1.0, 0.2296], ["N", 0.1667, 0.1667, 0.2296], ["N", 0.3333, 0.5, 0.2296], ["N", 0.5, 0.8333, 0.2296], ["N", 0.5, 0.3333, 0.2296], ["N", 0.6667, 0.6667, 0.2296], ["N", 0.8333, 1.0, 0.2296], ["N", 0.6667, 0.1667, 0.2296], ["N", 0.8333, 0.5, 0.2296], ["N", 0.0, 0.8333, 0.2296], ["N", 1.0, 0.3333, 0.2296], ["H", 0.3333, 1.0, 0.2508], ["H", 0.1667, 0.1667, 0.2508], ["H", 0.3333, 0.5, 0.2508], ["H", 0.5, 0.8333, 0.2508], ["H", 0.6667, 0.6667, 0.2508], ["H", 0.6667, 0.1667, 0.2508], ["H", 0.8333, 0.5, 0.2508], ["H", 0.0, 0.8333, 0.2508], ["H", 1.0, 0.3333, 0.2508], ["Ti", 0.4964, 0.0277, 0.658], ["O", 0.0262, 0.0342, 0.7915], ["O", 0.5831, 0.1534, 0.8675], ["O", 0.0377, 0.2955, 0.8252], ["Ti", 0.5085, 0.3498, 0.6428], ["O", 0.7587, 0.7091, 0.7553], ["O", 0.0019, 0.9473, 0.8534], ["O", 0.1131, 0.2708, 0.9614], ["O", 0.6177, 0.7938, 0.9622], ["O", 0.4987, 0.3455, 0.8546], ["O", 0.3402, 0.8444, 0.9187], ["Nb", 0.8586, 0.523, 0.6454], ["O", 0.8409, 0.3339, 0.8637], ["O", 0.3371, 0.3357, 0.9243], ["Ti", 0.5027, 0.8604, 0.9377], ["O", 0.903, 0.7471, 0.8032], ["Nb", 0.0471, 0.9242, 0.8185], ["O", 0.0304, 0.4446, 0.7378], ["Ti", 0.3154, 0.4777, 0.6392], ["O", 0.0357, 0.5232, 0.9604], ["O", 0.5284, 0.2061, 0.6687], ["O", 0.2425, 0.5481, 0.6682], ["O", 0.3042, 0.3663, 0.8173], ["Nb", 0.3892, 0.5706, 0.6974], ["O", 0.5014, 0.6879, 0.9186], ["Nb", 0.1681, 0.1665, 0.9408], ["O", 0.8217, 0.5057, 0.7757], ["O", 0.6909, 0.8435, 0.6268], ["O", 0.5385, 0.4593, 0.7697], ["O", 0.825, 0.2684, 0.9686], ["Ti", 0.9132, 0.6001, 0.893], ["O", 0.3156, 0.6396, 0.723], ["Nb", 0.3061, 0.2275, 0.8547], ["O", 0.2978, 0.2093, 0.7616], ["O", 0.3088, 0.166, 0.962], ["Ti", 0.8672, 0.9176, 0.8862], ["O", 0.0357, 0.9936, 0.964], ["O", 0.8584, 0.1672, 0.6201], ["O", 0.767, 0.8793, 0.9182], ["Ti", 0.7327, 0.6709, 0.7194], ["O", 0.4768, 0.49, 0.6208], ["O", 0.3047, 0.0924, 0.8764], ["O", 0.7469, 0.76, 0.8651], ["Ti", 1.0, 0.6534, 0.7908], ["O", 0.1266, 0.8032, 0.9615], ["O", 0.6753, 0.4858, 0.6679], ["Ti", 0.6925, 0.5851, 0.7872], ["O", 0.3346, 0.8781, 0.8636], ["O", 0.7517, 0.512, 0.8701], ["O", 0.1835, 0.7977, 0.6203], ["Ti", 0.9875, 0.1512, 0.638], ["O", 0.2567, 0.6061, 0.8396], ["Nb", 0.5392, 0.3405, 0.9348], ["O", 0.5576, 0.5162, 0.9614], ["O", 0.6189, 0.6564, 0.8142], ["Ti", 0.0007, 0.8374, 0.9392], ["O", 0.9736, 0.4902, 0.6208], ["Ti", 0.4289, 0.0195, 0.8898], ["O", 0.5842, 0.2838, 0.9669], ["Nb", 0.2045, 0.7015, 0.6494], ["O", 0.5424, 0.5629, 0.7179], ["O", 0.7773, 0.8034, 0.6926], ["O", 0.6876, 0.4817, 0.8216], ["O", 0.6639, 0.3735, 0.6214], ["Ti", 0.8735, 0.3724, 0.9378], ["O", 0.2358, 0.1099, 0.8209], ["Ti", 0.2004, 0.4859, 0.7478], ["O", 0.8472, 0.6557, 0.6228], ["O", 0.2737, 0.5883, 0.7809], ["O", 0.311, 0.6392, 0.6214], ["O", 0.8356, 0.7221, 0.9617], ["Ti", 0.9093, 0.347, 0.8282], ["O", 0.1609, 0.3272, 0.6234], ["Nb", 0.3731, 0.4997, 0.9004], ["O", 0.5073, 0.0151, 0.6222], ["O", 0.5845, 0.9974, 0.9052], ["O", 0.7311, 0.2751, 0.8169], ["O", 0.0817, 0.7613, 0.9137], ["O", 0.3772, 0.2091, 0.6227], ["O", 0.744, 0.4231, 0.9258], ["O", 0.2431, 0.5504, 0.9109], ["Nb", 0.2097, 0.4676, 0.8119], ["O", 0.8155, 0.3606, 0.6704], ["Nb", 0.7111, 0.8846, 0.6649], ["O", 0.1432, 0.3324, 0.7753], ["Nb", 0.6792, 0.3497, 0.6956], ["O", 0.0351, 0.666, 0.8632], ["O", 0.4621, 0.5667, 0.8654], ["Ti", 0.4254, 0.363, 0.7403], ["O", 0.016, 0.0288, 0.6202], ["O", 0.8264, 0.0473, 0.8727], ["O", 0.6279, 0.9966, 0.6727], ["O", 0.3335, 0.859, 0.6682], ["Nb", 0.6676, 0.6855, 0.9341], ["Nb", 0.1736, 0.6696, 0.9323], ["O", 0.8117, 0.5548, 0.7144], ["O", 0.0524, 0.675, 0.7567], ["Ti", 0.8922, 0.491, 0.7417], ["Ti", 0.6725, 0.3359, 0.8477], ["O", 0.758, 0.3163, 0.7273], ["O", 0.5064, 0.3036, 0.7169], ["O", 0.5752, 0.5168, 0.9103], ["O", 0.0569, 0.0138, 0.9139], ["O", 0.0014, 0.5154, 0.9105], ["O", 0.8517, 0.7191, 0.911], ["O", 0.1525, 0.8153, 0.8142], ["O", 0.3781, 0.4146, 0.6679], ["O", 0.2406, 0.3231, 0.8758], ["O", 0.8511, 0.2305, 0.9148], ["O", 0.893, 0.051, 0.6684], ["Ti", 0.1982, 0.7358, 0.8451], ["Ti", 0.1931, 0.207, 0.7893], ["O", 0.523, 0.7208, 0.6767], ["O", 0.2847, 0.4005, 0.7258], ["O", 0.0265, 0.5184, 0.8112], ["O", 0.5318, 0.9848, 0.9632], ["Ti", 0.7434, 0.1411, 0.8862], ["Nb", 0.6301, 0.5869, 0.849], ["O", 0.325, 0.7039, 0.9601], ["O", 0.4748, 0.177, 0.9159], ["O", 0.0289, 0.6443, 0.6663]]}, "structure_after_r2scan": {"lattice_angstrom": [[9.567, 5.524, 0.0], [-9.567, 5.524, 0.0], [0.0, 0.0, 48.041]], "sites_fractional": [["Ga", 0.9977, 0.4979, 0.583], ["Ga", 0.1673, 0.8298, 0.5836], ["Ga", 0.0012, 0.9999, 0.5828], ["Ga", 0.1649, 0.3308, 0.5828], ["Ga", 0.331, 0.6655, 0.5833], ["Ga", 0.3366, 0.1694, 0.585], ["Ga", 0.5003, 0.4996, 0.5829], ["Ga", 0.6702, 0.8344, 0.5877], ["Ga", 0.5004, 0.0012, 0.5845], ["Ga", 0.6665, 0.3362, 0.5835], ["Ga", 0.8345, 0.6655, 0.5851], ["Ga", 0.8337, 0.1658, 0.583], ["N", 0.1654, 0.6635, 0.5697], ["N", 0.3331, 0.0005, 0.5714], ["N", 0.1703, 0.1675, 0.5705], ["N", 0.3321, 0.4988, 0.5704], ["N", 0.5025, 0.8332, 0.5724], ["N", 0.5004, 0.334, 0.5698], ["N", 0.6684, 0.669, 0.5721], ["N", 0.8312, 0.9965, 0.5706], ["N", 0.6671, 0.1683, 0.5712], ["N", 0.833, 0.5004, 0.5699], ["N", 0.0012, 0.8322, 0.5713], ["N", 0.0007, 0.3329, 0.57], ["Ga", 0.1664, 0.6661, 0.5296], ["Ga", 0.3333, 0.0005, 0.5305], ["Ga", 0.1679, 0.167, 0.53], ["Ga", 0.333, 0.4997, 0.5298], ["Ga", 0.5013, 0.8335, 0.5309], ["Ga", 0.4999, 0.3332, 0.5298], ["Ga", 0.6675, 0.6679, 0.5308], ["Ga", 0.8323, 0.9987, 0.5302], ["Ga", 0.6667, 0.1672, 0.5303], ["Ga", 0.8331, 0.5003, 0.5298], ["Ga", 1.0, 0.8327, 0.5303], ["Ga", 0.0003, 0.3336, 0.5297], ["N", 0.0, 0.5, 0.5167], ["N", 0.1667, 0.8333, 0.5167], ["N", 0.0, 0.0, 0.5167], ["N", 0.1667, 0.3333, 0.5167], ["N", 0.3333, 0.6667, 0.5167], ["N", 0.3333, 0.1667, 0.5167], ["N", 0.5, 0.5, 0.5167], ["N", 0.6667, 0.8333, 0.5167], ["N", 0.5, 0.0, 0.5167], ["N", 0.6667, 0.3333, 0.5167], ["N", 0.8333, 0.6667, 0.5167], ["N", 0.8333, 0.1667, 0.5167], ["Ga", 0.0, 0.5, 0.4759], ["Ga", 0.1667, 0.8333, 0.4759], ["Ga", 0.0, 0.0, 0.4759], ["Ga", 0.1667, 0.3333, 0.4759], ["Ga", 0.3333, 0.6667, 0.4759], ["Ga", 0.3333, 0.1667, 0.4759], ["Ga", 0.5, 0.5, 0.4759], ["Ga", 0.6667, 0.8333, 0.4759], ["Ga", 0.5, 0.0, 0.4759], ["Ga", 0.6667, 0.3333, 0.4759], ["Ga", 0.8333, 0.6667, 0.4759], ["Ga", 0.8333, 0.1667, 0.4759], ["N", 0.1667, 0.6667, 0.4626], ["N", 0.3333, 1.0, 0.4626], ["N", 0.1667, 0.1667, 0.4626], ["N", 0.3333, 0.5, 0.4626], ["N", 0.5, 0.8333, 0.4626], ["N", 0.5, 0.3333, 0.4626], ["N", 0.6667, 0.6667, 0.4626], ["N", 0.8333, 1.0, 0.4626], ["N", 0.6667, 0.1667, 0.4626], ["N", 0.8333, 0.5, 0.4626], ["N", 0.0, 0.8333, 0.4626], ["N", 1.0, 0.3333, 0.4626], ["Ga", 0.1667, 0.6667, 0.4219], ["Ga", 0.3333, 1.0, 0.4219], ["Ga", 0.1667, 0.1667, 0.4219], ["Ga", 0.3333, 0.5, 0.4219], ["Ga", 0.5, 0.8333, 0.4219], ["Ga", 0.5, 0.3333, 0.4219], ["Ga", 0.6667, 0.6667, 0.4219], ["Ga", 0.8333, 1.0, 0.4219], ["Ga", 0.6667, 0.1667, 0.4219], ["Ga", 0.8333, 0.5, 0.4219], ["Ga", 0.0, 0.8333, 0.4219], ["Ga", 1.0, 0.3333, 0.4219], ["N", 0.0, 0.5, 0.4085], ["N", 0.1667, 0.8333, 0.4085], ["N", 0.0, 0.0, 0.4085], ["N", 0.1667, 0.3333, 0.4085], ["N", 0.3333, 0.6667, 0.4085], ["N", 0.3333, 0.1667, 0.4085], ["N", 0.5, 0.5, 0.4085], ["N", 0.6667, 0.8333, 0.4085], ["N", 0.5, 0.0, 0.4085], ["N", 0.6667, 0.3333, 0.4085], ["N", 0.8333, 0.6667, 0.4085], ["N", 0.8333, 0.1667, 0.4085], ["Ga", 0.0, 0.5, 0.3678], ["Ga", 0.1667, 0.8333, 0.3678], ["Ga", 0.0, 0.0, 0.3678], ["Ga", 0.1667, 0.3333, 0.3678], ["Ga", 0.3333, 0.6667, 0.3678], ["Ga", 0.3333, 0.1667, 0.3678], ["Ga", 0.5, 0.5, 0.3678], ["Ga", 0.6667, 0.8333, 0.3678], ["Ga", 0.5, 0.0, 0.3678], ["Ga", 0.6667, 0.3333, 0.3678], ["Ga", 0.8333, 0.6667, 0.3678], ["Ga", 0.8333, 0.1667, 0.3678], ["N", 0.1667, 0.6667, 0.3545], ["N", 0.3333, 1.0, 0.3545], ["N", 0.1667, 0.1667, 0.3545], ["N", 0.3333, 0.5, 0.3545], ["N", 0.5, 0.8333, 0.3545], ["N", 0.5, 0.3333, 0.3545], ["N", 0.6667, 0.6667, 0.3545], ["N", 0.8333, 1.0, 0.3545], ["N", 0.6667, 0.1667, 0.3545], ["N", 0.8333, 0.5, 0.3545], ["N", 0.0, 0.8333, 0.3545], ["N", 1.0, 0.3333, 0.3545], ["H", 0.3333, 1.0, 0.3332], ["H", 0.1667, 0.1667, 0.3332], ["H", 0.3333, 0.5, 0.3332], ["H", 0.5, 0.8333, 0.3332], ["H", 0.6667, 0.6667, 0.3332], ["H", 0.6667, 0.1667, 0.3332], ["H", 0.8333, 0.5, 0.3332], ["H", 0.0, 0.8333, 0.3332], ["H", 1.0, 0.3333, 0.3332], ["Ga", 0.0034, 0.5011, 0.9988], ["Ga", 0.1635, 0.8314, 0.9996], ["Ga", 0.0017, 0.9998, 0.0013], ["Ga", 0.1624, 0.3285, 0.9997], ["Ga", 0.333, 0.6709, 0.9984], ["Ga", 0.3352, 0.1684, 0.0007], ["Ga", 0.5075, 0.5033, 0.9989], ["Ga", 0.6622, 0.8321, 0.9996], ["Ga", 0.5032, 0.0006, 0.0004], ["Ga", 0.6629, 0.3286, 0.0016], ["Ga", 0.8326, 0.6724, 0.9999], ["Ga", 0.8321, 0.177, 0.0004], ["N", 0.1669, 0.6676, 0.0133], ["N", 0.3331, 0.999, 0.012], ["N", 0.1674, 0.1671, 0.0141], ["N", 0.3339, 0.5003, 0.01], ["N", 0.4978, 0.8315, 0.014], ["N", 0.4971, 0.3358, 0.0146], ["N", 0.6678, 0.6699, 0.014], ["N", 0.8326, 0.0045, 0.011], ["N", 0.6634, 0.1648, 0.0154], ["N", 0.8334, 0.5019, 0.0111], ["N", 0.9998, 0.8331, 0.0143], ["N", 0.0042, 0.3377, 0.0139], ["Ga", 0.167, 0.6668, 0.0537], ["Ga", 0.3334, 0.9997, 0.0535], ["Ga", 0.1671, 0.1672, 0.0543], ["Ga", 0.3337, 0.5003, 0.0527], ["Ga", 0.4994, 0.8328, 0.054], ["Ga", 0.4992, 0.3339, 0.0544], ["Ga", 0.6667, 0.667, 0.0541], ["Ga", 0.8327, 0.0006, 0.0532], ["Ga", 0.6659, 0.166, 0.0549], ["Ga", 0.8338, 0.5006, 0.0532], ["Ga", 0.0001, 0.8329, 0.0544], ["Ga", 0.001, 0.3344, 0.0541], ["N", 0.0, 0.5, 0.0674], ["N", 0.1667, 0.8333, 0.0674], ["N", 0.0, 0.0, 0.0674], ["N", 0.1667, 0.3333, 0.0674], ["N", 0.3333, 0.6667, 0.0674], ["N", 0.3333, 0.1667, 0.0674], ["N", 0.5, 0.5, 0.0674], ["N", 0.6667, 0.8333, 0.0674], ["N", 0.5, 0.0, 0.0674], ["N", 0.6667, 0.3333, 0.0674], ["N", 0.8333, 0.6667, 0.0674], ["N", 0.8333, 0.1667, 0.0674], ["Ga", 0.0, 0.5, 0.1081], ["Ga", 0.1667, 0.8333, 0.1081], ["Ga", 0.0, 0.0, 0.1081], ["Ga", 0.1667, 0.3333, 0.1081], ["Ga", 0.3333, 0.6667, 0.1081], ["Ga", 0.3333, 0.1667, 0.1081], ["Ga", 0.5, 0.5, 0.1081], ["Ga", 0.6667, 0.8333, 0.1081], ["Ga", 0.5, 0.0, 0.1081], ["Ga", 0.6667, 0.3333, 0.1081], ["Ga", 0.8333, 0.6667, 0.1081], ["Ga", 0.8333, 0.1667, 0.1081], ["N", 0.1667, 0.6667, 0.1214], ["N", 0.3333, 1.0, 0.1214], ["N", 0.1667, 0.1667, 0.1214], ["N", 0.3333, 0.5, 0.1214], ["N", 0.5, 0.8333, 0.1214], ["N", 0.5, 0.3333, 0.1214], ["N", 0.6667, 0.6667, 0.1214], ["N", 0.8333, 1.0, 0.1214], ["N", 0.6667, 0.1667, 0.1214], ["N", 0.8333, 0.5, 0.1214], ["N", 0.0, 0.8333, 0.1214], ["N", 1.0, 0.3333, 0.1214], ["Ga", 0.1667, 0.6667, 0.1622], ["Ga", 0.3333, 1.0, 0.1622], ["Ga", 0.1667, 0.1667, 0.1622], ["Ga", 0.3333, 0.5, 0.1622], ["Ga", 0.5, 0.8333, 0.1622], ["Ga", 0.5, 0.3333, 0.1622], ["Ga", 0.6667, 0.6667, 0.1622], ["Ga", 0.8333, 1.0, 0.1622], ["Ga", 0.6667, 0.1667, 0.1622], ["Ga", 0.8333, 0.5, 0.1622], ["Ga", 0.0, 0.8333, 0.1622], ["Ga", 1.0, 0.3333, 0.1622], ["N", 0.0, 0.5, 0.1755], ["N", 0.1667, 0.8333, 0.1755], ["N", 0.0, 0.0, 0.1755], ["N", 0.1667, 0.3333, 0.1755], ["N", 0.3333, 0.6667, 0.1755], ["N", 0.3333, 0.1667, 0.1755], ["N", 0.5, 0.5, 0.1755], ["N", 0.6667, 0.8333, 0.1755], ["N", 0.5, 0.0, 0.1755], ["N", 0.6667, 0.3333, 0.1755], ["N", 0.8333, 0.6667, 0.1755], ["N", 0.8333, 0.1667, 0.1755], ["Ga", 0.0, 0.5, 0.2162], ["Ga", 0.1667, 0.8333, 0.2162], ["Ga", 0.0, 0.0, 0.2162], ["Ga", 0.1667, 0.3333, 0.2162], ["Ga", 0.3333, 0.6667, 0.2162], ["Ga", 0.3333, 0.1667, 0.2162], ["Ga", 0.5, 0.5, 0.2162], ["Ga", 0.6667, 0.8333, 0.2162], ["Ga", 0.5, 0.0, 0.2162], ["Ga", 0.6667, 0.3333, 0.2162], ["Ga", 0.8333, 0.6667, 0.2162], ["Ga", 0.8333, 0.1667, 0.2162], ["N", 0.1667, 0.6667, 0.2296], ["N", 0.3333, 1.0, 0.2296], ["N", 0.1667, 0.1667, 0.2296], ["N", 0.3333, 0.5, 0.2296], ["N", 0.5, 0.8333, 0.2296], ["N", 0.5, 0.3333, 0.2296], ["N", 0.6667, 0.6667, 0.2296], ["N", 0.8333, 1.0, 0.2296], ["N", 0.6667, 0.1667, 0.2296], ["N", 0.8333, 0.5, 0.2296], ["N", 0.0, 0.8333, 0.2296], ["N", 1.0, 0.3333, 0.2296], ["H", 0.3333, 1.0, 0.2508], ["H", 0.1667, 0.1667, 0.2508], ["H", 0.3333, 0.5, 0.2508], ["H", 0.5, 0.8333, 0.2508], ["H", 0.6667, 0.6667, 0.2508], ["H", 0.6667, 0.1667, 0.2508], ["H", 0.8333, 0.5, 0.2508], ["H", 0.0, 0.8333, 0.2508], ["H", 1.0, 0.3333, 0.2508], ["Ti", 0.4923, 0.0214, 0.6583], ["O", 0.0278, 0.0225, 0.7919], ["O", 0.5901, 0.1504, 0.8689], ["O", 0.0433, 0.2863, 0.8265], ["Ti", 0.5068, 0.3452, 0.6427], ["O", 0.7575, 0.7029, 0.756], ["O", 0.0027, 0.934, 0.8539], ["O", 0.1139, 0.2688, 0.9616], ["O", 0.62, 0.7917, 0.9623], ["O", 0.5034, 0.3402, 0.8556], ["O", 0.3447, 0.8425, 0.9187], ["Nb", 0.8555, 0.5176, 0.6456], ["O", 0.8483, 0.3324, 0.8634], ["O", 0.3386, 0.3373, 0.9251], ["Ti", 0.5082, 0.8588, 0.9383], ["O", 0.9058, 0.736, 0.804], ["Nb", 0.0506, 0.9144, 0.819], ["O", 0.027, 0.4323, 0.7389], ["Ti", 0.3126, 0.4752, 0.6393], ["O", 0.0384, 0.5231, 0.9601], ["O", 0.5244, 0.1996, 0.6689], ["O", 0.2386, 0.5434, 0.6683], ["O", 0.3083, 0.3574, 0.8175], ["Nb", 0.3866, 0.5625, 0.6976], ["O", 0.502, 0.6818, 0.9194], ["Nb", 0.1675, 0.165, 0.9404], ["O", 0.8223, 0.4968, 0.776], ["O", 0.687, 0.8401, 0.6271], ["O", 0.5393, 0.453, 0.7701], ["O", 0.8248, 0.2683, 0.9688], ["Ti", 0.9258, 0.6061, 0.8917], ["O", 0.3105, 0.6283, 0.7235], ["Nb", 0.3103, 0.2216, 0.8552], ["O", 0.3, 0.2, 0.7622], ["O", 0.3047, 0.1615, 0.9619], ["Ti", 0.8697, 0.9114, 0.8865], ["O", 0.0339, 0.9919, 0.9636], ["O", 0.8595, 0.1666, 0.6205], ["O", 0.7657, 0.8728, 0.9183], ["Ti", 0.7315, 0.665, 0.7199], ["O", 0.4751, 0.4868, 0.6213], ["O", 0.3086, 0.0845, 0.8767], ["O", 0.746, 0.7527, 0.8659], ["Ti", 0.0023, 0.6434, 0.791], ["O", 0.1287, 0.8032, 0.9614], ["O", 0.6716, 0.4788, 0.6681], ["Ti", 0.6945, 0.5791, 0.7877], ["O", 0.3466, 0.8761, 0.8631], ["O", 0.7595, 0.5109, 0.8701], ["O", 0.1797, 0.794, 0.6206], ["Ti", 0.9865, 0.1478, 0.6385], ["O", 0.2615, 0.6, 0.8394], ["Nb", 0.5399, 0.336, 0.9355], ["O", 0.5606, 0.5132, 0.9616], ["O", 0.6223, 0.6495, 0.8148], ["Ti", 0.0035, 0.8358, 0.9395], ["O", 0.9737, 0.4881, 0.6211], ["Ti", 0.4322, 0.0154, 0.8905], ["O", 0.5768, 0.2741, 0.9677], ["Nb", 0.1999, 0.6966, 0.6495], ["O", 0.5413, 0.5569, 0.7182], ["O", 0.7718, 0.7979, 0.6935], ["O", 0.689, 0.4732, 0.822], ["O", 0.6616, 0.3692, 0.6214], ["Ti", 0.8761, 0.3715, 0.938], ["O", 0.2365, 0.1004, 0.8217], ["Ti", 0.1992, 0.4759, 0.7484], ["O", 0.8441, 0.6502, 0.623], ["O", 0.2757, 0.578, 0.7812], ["O", 0.3085, 0.6356, 0.6216], ["O", 0.8372, 0.7199, 0.9619], ["Ti", 0.9118, 0.3359, 0.8281], ["O", 0.1603, 0.3249, 0.6232], ["Nb", 0.3763, 0.4991, 0.901], ["O", 0.504, 0.0105, 0.6225], ["O", 0.5899, 0.9933, 0.906], ["O", 0.7314, 0.264, 0.8176], ["O", 0.0886, 0.763, 0.9131], ["O", 0.3744, 0.2054, 0.6227], ["O", 0.7425, 0.4165, 0.9278], ["O", 0.244, 0.5506, 0.9104], ["Nb", 0.2127, 0.4581, 0.8125], ["O", 0.8115, 0.354, 0.67], ["Nb", 0.7075, 0.8793, 0.6652], ["O", 0.1429, 0.3218, 0.7763], ["Nb", 0.6762, 0.3419, 0.6958], ["O", 0.0477, 0.6682, 0.8621], ["O", 0.4628, 0.5587, 0.8658], ["Ti", 0.425, 0.3551, 0.741], ["O", 0.0151, 0.0271, 0.6203], ["O", 0.8304, 0.0426, 0.8732], ["O", 0.6244, 0.9911, 0.6731], ["O", 0.3296, 0.8531, 0.6685], ["Nb", 0.6722, 0.6812, 0.9341], ["Nb", 0.1775, 0.6683, 0.932], ["O", 0.8087, 0.5464, 0.7147], ["O", 0.0528, 0.6669, 0.7568], ["Ti", 0.8912, 0.4836, 0.7418], ["Ti", 0.6782, 0.3307, 0.848], ["O", 0.7565, 0.3088, 0.727], ["O", 0.5044, 0.2953, 0.7172], ["O", 0.5798, 0.5145, 0.9102], ["O", 0.0563, 0.0101, 0.9136], ["O", 0.0015, 0.5146, 0.91], ["O", 0.8565, 0.7176, 0.9113], ["O", 0.158, 0.8085, 0.8135], ["O", 0.3732, 0.4103, 0.6685], ["O", 0.2424, 0.313, 0.8762], ["O", 0.8556, 0.2299, 0.915], ["O", 0.8887, 0.0429, 0.6683], ["Ti", 0.2116, 0.7362, 0.8443], ["Ti", 0.1943, 0.1968, 0.7898], ["O", 0.5189, 0.7134, 0.6772], ["O", 0.2839, 0.3908, 0.7264], ["O", 0.028, 0.5058, 0.8108], ["O", 0.5338, 0.9833, 0.9634], ["Ti", 0.7467, 0.1358, 0.8868], ["Nb", 0.6327, 0.5793, 0.8498], ["O", 0.3264, 0.7024, 0.9602], ["O", 0.4749, 0.1726, 0.9164], ["O", 0.025, 0.6389, 0.6666]]}, "definitions": "The barrier for holes is the channel's valence edge less the insulator's, and that for electrons is the insulator's conduction edge less the channel's. By our own rule, the glass's valence edge passes over one filled level for every 20 anions, which in oxides usually puts it 0.2 to 0.7 eV under the highest, and with nitrogen can put it further. Its conduction edge passes over up to as many empty levels that are spread over fewer than ten atoms.", "run_times": ["r²SCAN and HSE06 on the channel's crystal (4 atoms): 11 s on 16 vCPUs (Intel Xeon).", "melt, quench and vibrations of the glass with PET-MAD, 6 runs (96 atoms): 1,550 to 1,651 s each on 4 vCPUs (AMD EPYC).", "r²SCAN relaxation of the glass in the DFT code, 6 runs (96 atoms): 234 to 542 s each on 16 vCPUs (AMD EPYC).", "levels of the glass in the DFT code, once with HSE06 and twice with dielectric-dependent PBE0, 6 runs (96 atoms): 279 to 1,022 s each on 16 vCPUs (AMD EPYC, Intel Xeon).", "melt and quench of the insulator on the channel with PET-MAD, 10 runs (289 atoms): 921 to 1,795 s each on 16 vCPUs (AMD EPYC).", "r²SCAN relaxation of the stack in the DFT code, 10 runs (379 atoms): 476 to 1,915 s each on 16 vCPUs (AMD EPYC, Intel Xeon)."]}